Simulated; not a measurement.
{"formula": "BaMnSnS4", "space_group": "Fdd2", "property": "magnetic ordering temperature, exchange couplings and magnons", "method": {"name": "r²SCAN+rVV10 fit to collinear orders' energies, with a classical Monte Carlo", "program": "The DFT code and UppASD 6.0.2", "known_error": "On insulators in our tests, it came within a quarter of the measured ordering temperature for 8 of 17, and was mostly too high."}, "notes": ["These values belong to the calculated collinear order, which may well not be the real one, and another order would have others.", "The couplings are from the energies of collinear orders, with the relaxed crystal held. 23 runs were made, in cells of up to 112 atoms. The k-meshes have 4 to 8 points.", "The model leaves out anisotropy, which can hold a collinear order against a small gain.", "The Curie–Weiss temperature is much rougher than an ordering temperature, and can have the wrong sign where couplings compete.", "A coupling's neighbours are the number of such pairs that an atom of its first site has, on average.", "With the same couplings, quantum spins S would have mean-field and Curie–Weiss temperatures (S + 1)/S times as large as these classical ones.", "For Cr, Mn, Fe and Ni, r²SCAN's couplings are about 1.2 to 2.2 times too strong (judging by Alaei et al., arXiv:2504.15764). Classical spins order too low, which partly hides that in the temperature.", "An element's sites are numbered as they come in the structure.", "The values leave out spin–orbit coupling.", "The remaining notes are on the crystal's structure and ground state.", "Without a U, the gap in r²SCAN+rVV10 of a compound with moments on an open d shell can be several times too narrow.", "r²SCAN+rVV10 can choose the wrong magnetic order, or give one to a crystal that really has none."], "caution": "Some of these results are doubtful; see the notes after them.", "values": {"neel_temperature_K": null, "mean_field_temperature_K": null, "curie_weiss_temperature_K": -44, "model_keeps_the_order": false, "magnon_bandwidth_meV": null, "mean_spins_with_what_they_induce_μB": {"Mn1": 5.0, "Mn2": 5.0}, "chief_couplings": [{"pair": "Mn1–Mn2", "distance_Å": 5.84, "neighbours": 1, "spins": "parallel", "J_meV": -0.35}, {"pair": "Mn1–Mn2", "distance_Å": 6.07, "neighbours": 1, "spins": "opposed", "J_meV": -0.78}, {"pair": "Mn1–Mn2", "distance_Å": 6.25, "neighbours": 1, "spins": "opposed", "J_meV": -1.34}, {"pair": "Mn1–Mn2", "distance_Å": 6.74, "neighbours": 1, "spins": "opposed", "J_meV": -0.15}, {"pair": "Mn1–Mn2", "distance_Å": 6.78, "neighbours": 1, "spins": "parallel", "J_meV": -0.28}, {"pair": "Mn1–Mn2", "distance_Å": 6.8, "neighbours": 1, "spins": "parallel", "J_meV": -1.1}, {"pair": "Mn1–Mn2", "distance_Å": 6.94, "neighbours": 1, "spins": "opposed", "J_meV": -1.82}, {"pair": "Mn1–Mn1", "distance_Å": 6.27, "neighbours": 2, "spins": "opposed", "J_meV": -2.31}, {"pair": "Mn1–Mn1", "distance_Å": 6.33, "neighbours": 1, "spins": "opposed", "J_meV": -0.57}, {"pair": "Mn1–Mn1", "distance_Å": 6.71, "neighbours": 2, "spins": "parallel", "J_meV": -0.39}, {"pair": "Mn2–Mn2", "distance_Å": 6.27, "neighbours": 2, "spins": "opposed", "J_meV": -1.63}, {"pair": "Mn2–Mn2", "distance_Å": 6.36, "neighbours": 2, "spins": "parallel", "J_meV": -0.86}]}, "structure": {"cell": {"a": 21.501, "b": 21.819, "c": 12.91}, "sites": [["Ba", "8a", 0, 0, 0], ["Ba", "8a", 0, 0, 0.4995], ["Ba", "16b", 0.0005, 0.2479, 0.9996], ["Mn", "16b", 0.0735, 0.3745, 0.2865], ["Mn", "16b", 0.1118, 0.376, 0.7525], ["Sn", "16b", 0.0696, 0.1251, 0.2103], ["Sn", "16b", 0.1132, 0.1245, 0.7498], ["S", "16b", 0.0286, 0.1238, 0.8687], ["S", "16b", 0.0312, 0.3757, 0.6272], ["S", "16b", 0.0452, 0.3743, 0.1086], ["S", "16b", 0.0466, 0.1262, 0.3905], ["S", "16b", 0.1237, 0.041, 0.1298], ["S", "16b", 0.1239, 0.042, 0.6268], ["S", "16b", 0.1229, 0.2086, 0.6296], ["S", "16b", 0.1241, 0.2085, 0.1277]], "relaxed_in": "r²SCAN+rVV10", "starting_structure": "a measured one from the Crystallography Open Database"}, "ground_state": {"method": "r²SCAN+rVV10", "program": "dft", "energy_above_hull_meV_per_atom": 7, "magnetic_order": "antiferromagnetic"}, "notes_on_the_results": {"notes": ["They are fitted to E = −Σ J e·e over pairs of unit vectors, so a positive J favours parallel spins. There are 16 couplings, out to 9.0 Å, which take in those of longer bonds. Of the couplings, 4 are too small to tell from none, and taken as none. The fit misses the energies by 0.07 meV per spin, where those energies span 8.4 meV per spin.", "All of one atom's couplings add up to: Mn1 +6.78, Mn2 +3.91 meV. In such a sum each counts as positive where it favours this order. In the model, parallel spins lie 8.3 meV per spin above this order, with the structure held.", "Cooled in UppASD, the model ends in a spiral or canted state, 0.62 meV per spin below this order. That gain is 18.8% of the cooled state's energy. In that state the Mn1–Mn2 pairs at 6.07 Å that are opposed in this order have a mean cosine of +0.90, and the Mn1–Mn2 pairs at 6.80 Å that are parallel in this order have a mean cosine of −0.97.", "In a classical Monte Carlo (UppASD) the cooled state orders at 8.2 K, against 26 K in mean field. Since that state isn't the collinear order that was calculated, neither of its temperatures is given as a value. Many other orders have almost the same energy, and the order in which the simulated sample began may only be frozen in, so the Monte Carlo's figure is an upper bound."]}, "run_times": {"this_property": ["r²SCAN+rVV10 single point, 23 runs (spin-polarised): from 24 s (56 atoms, 2×2×2 k-mesh) to 1.8 min (112 atoms, 4 k-points) on 16 vCPUs, summing to 19 min.", "UppASD, classical Heisenberg Monte Carlo temperature scan with the model's ground state (8 spins and 46 couplings per cell, supercells of some thousands of spins): 68 s on 16 vCPUs (AMD EPYC).", "Together these used 5.5 vCPU-hours."]}}